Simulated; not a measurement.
{"material": "ZrO2 with Ca on 6.25% of the cation sites and compensating vacancies on 3.12% of the O sites, as a (001) film at -2% biaxial strain", "wanted": "its permittivity, stiffness and piezoelectric constants", "series": ["ZrO2 with n Ca on cation sites and n anion vacancies, in a cell of 32 formula units, as a (001) film at -2% strain: the number n changes", "Fluorite oxides with 2 Ca on cation sites and 2 anion vacancies, in a cell of 32 formula units, as a (001) film at -2% strain: the host changes", "ZrO2 with 2 X on cation sites and 2 anion vacancies, in a cell of 32 formula units, as a (001) film at -2% strain: the element X changes", "ZrO2 with 2 Ca on cation sites and 2 anion vacancies, in a cell of 32 formula units, as a (001) film: the strain changes"], "method": "Plane-wave PAW DFT in our DFT code, at 0 K, in a neutral periodic cell of 32 formula units, Zr30Ca2O62, with a smooth cutoff centred at 570 eV (510 in HSE06). Structures were searched with the learned potential PET-MAD, and relaxed on the forces of r²SCAN+rVV10. The cations are in one fixed quasi-random arrangement. Vacancies and guest anions are on the lowest sites that a search of each stress-free phase found. The search for the tetragonal phase leans against forms in which Hf and Zr lose their eighth bond, so such a form can lie lower. The film is a bulk cell with no surfaces, whose plane is held at this strain from the same composition's stress-free polar phase (positive is tensile). It can stretch and shear out of that plane. The other phases are clamped to that plane, each in the lowest of the orientations that fit it best. One that wasn't found may last in an orientation that fits less well. Values in r²SCAN, PBEsol and LDA are each relaxed again in that functional, on its own lattice. Gaps are between the last filled and the first empty level on four k-points that include Γ, after a search for lower electronic states, and HSE06's are on the r²SCAN+rVV10 structures. Optical permittivities and Born charges are by perturbation theory, on k-points that our DFT code refines. The ions' harmonic response, the stiffness and the Berry phases are by finite differences on the k-point (¼, ¼, ¼).", "definitions": "Permittivities are relative and at fixed strain, stiffnesses are at fixed field, and piezoelectric constants are the proper ones. All are those of one domain, with no part from moving walls, hopping defects or a change of phase. Axes 1, 2 and 3 are x, y and z, which lie along or near each cell's a, b and c. In the polar phase a is the long axis, and c points along the polarisation as counted from the fluorite structure. The tetragonal phase has a cell like the fluorite's, and its fourfold axis is that of its largest shift, which is usually a. d33f is along the normal of the film, with the plane across it clamped. A mean is a third of the trace. Stiffnesses are the slopes of the stress in the strained state, and C13 is that of σ3. The effective polar frequency is that at which one vibration with all the Born charges' strength would give the ions' part of the permittivity. The shifts are means along axis 3, for a field or a strain along it, and linearity is tested only there. Coordinations are Hoppe's effective ones.", "known_errors": ["Mean errors of r²SCAN+rVV10 against measurements at room temperature, with marks that were set beforehand: monoclinic and polar fluorites' static permittivity, 17% on 4 values (mark 25%); bulk yttria-stabilised zirconia's static permittivity, 21% on 4 values (mark 20%) and 44% on 1 change with doping, which misses; doped tetragonal and cubic films' static permittivity, 41% on 6 values (mark 25%), which misses; yttria-stabilised zirconia's optical permittivity, 9% on 1 value (mark 10%).", "For HfO2 and its alloys alone, the sizes were off by these amounts: static permittivity −31 to +145% (8 values).", "For ZrO2 and its alloys alone, the sizes were off by these amounts: static permittivity −11 to +27% (6 values); optical permittivity +9% (1 value).", "Laboratories differ by up to about half on these permittivities. Stiffnesses, piezoelectric constants, strained films and uncompensated vacancies weren't checked against measurements.", "Against denser k-meshes, in one or two doped cells, the semilocal permittivities, stiffnesses and e33 moved by 0.2% at most, and the shears' e by under 2%, but the one k-point splits tetragonal HfO2's two equal principal values by up to 6%.", "In 16 polar cells VASP, along our DFT code's patterns of shifts, differed on average by 2.9% in the ions' part of ε33, 3.7% in e33 and 0.6% in C33.", "In 3 doped hafnias, the standard deviation between two or three quasi-random arrangements was 0 to 2% in the monoclinic phase's mean static permittivity, 1 to 5% in the polar one's, 18 to 39% in the tetragonal one's and 7 to 43% in e33.", "In 5 doped zirconias, the standard deviation between two or three quasi-random arrangements was 0 to 1% in the monoclinic phase's mean static permittivity, 1 to 10% in the polar one's, 2 to 7% in the tetragonal one's and 3 to 32% in e33."], "doubts": ["Some of these results are doubtful; see the notes after them."], "phases": {"polar orthorhombic (Pca2₁)": {"not_found": "It relaxed to a structure nearer to the cubic phase. It ended 0.26 Å rms from the pure cubic phase, with 1 atom over 0.7 Å from its sites, and 16% of the way to the polar phase."}, "tetragonal (P4₂/nmc)": {"orientation": "It has its fourfold axis along the film's normal.", "mean_static_permittivity": {"r²SCAN+rVV10": 36.2, "r²SCAN": 37.9, "PBEsol": 38.1}, "static_permittivity_normal_to_the_film": {"r²SCAN+rVV10": 22.0, "r²SCAN": 22.3, "PBEsol": 23.7}, "static_permittivity's_principal_values": {"r²SCAN+rVV10": [21.9, 39.6, 47.1], "r²SCAN": [22.1, 45.0, 46.7], "PBEsol": [23.6, 41.5, 49.1]}, "mean_optical_permittivity": {"r²SCAN+rVV10": 4.97, "r²SCAN": 4.93, "PBEsol": 5.44}, "gap_eV": {"r²SCAN+rVV10": 4.47, "r²SCAN": 4.52, "PBEsol": 3.92, "HSE06": 5.6}, "lattice_constants_A": {"r²SCAN+rVV10": [5.116, 4.989, 5.198], "r²SCAN": [5.134, 4.999, 5.227], "PBEsol": [5.102, 4.977, 5.177]}, "share_of_Hf_and_Zr_with_eight_bonds_of_those_that_vacancies_allow": {"r²SCAN+rVV10": 0.98, "r²SCAN": 0.93, "PBEsol": 0.93}, "no_value": {"LDA": "Its stress-free polar phase wasn't found, so the film has no plane."}, "what_explains_them_in_r²SCAN+rVV10": {"angles_deg": [89.9, 90.2, 90.0], "volume_per_cation_site_A3": 33.17, "density_g_per_cm3": 5.958, "by_element": {"Ca": {"coordination": 7.2, "bond_A": 2.351, "bader_charge_e": 1.59, "mean_born_charge_e": 2.52, "shift_against_O_pm_per_MV_per_cm": 0.62}, "Zr": {"coordination": 6.7, "bond_A": 2.145, "bader_charge_e": 2.69, "mean_born_charge_e": 5.41, "shift_against_O_pm_per_MV_per_cm": 0.64}, "O": {"coordination": 3.4, "bond_A": 2.153, "bader_charge_e": -1.35, "mean_born_charge_e": -2.7}}, "mean_stress_in_the_plane_GPa": -5.2, "anions'_mean_tetragonal_shift_along_a_b_c_A": [0.05, 0.0, 0.2], "vacancies'_and_guest_anions'_sites": [{"what": "anion vacancy", "bonded_sites": ["Ca", "Zr", "Zr", "Zr"], "nearest_dopant_A": 2.1, "nearest_vacancy_A": 5.6}, {"what": "anion vacancy", "bonded_sites": ["Zr", "Zr", "Zr", "Zr"], "nearest_dopant_A": 4.3, "nearest_vacancy_A": 5.6}], "effective_polar_frequency_per_cm": 243, "ions'_part_of_the_permittivity_33": {"linear": 17.1, "between fields of ±1 MV/cm": 17.1}}}, "monoclinic (P2₁/c)": {"orientation": "It has its long axis (when stress-free) along the film's normal and its twofold axis in the film's plane.", "mean_static_permittivity": {"r²SCAN+rVV10": 19.0, "r²SCAN": 18.9, "PBEsol": 19.2}, "static_permittivity_normal_to_the_film": {"r²SCAN+rVV10": 16.5, "r²SCAN": 16.5, "PBEsol": 16.9}, "static_permittivity's_principal_values": {"r²SCAN+rVV10": [16.4, 19.5, 21.1], "r²SCAN": [16.3, 19.7, 20.7], "PBEsol": [16.8, 19.8, 21.0]}, "mean_optical_permittivity": {"r²SCAN+rVV10": 4.75, "r²SCAN": 4.72, "PBEsol": 5.16}, "gap_eV": {"r²SCAN+rVV10": 3.93, "r²SCAN": 3.97, "PBEsol": 3.52, "HSE06": 5.08}, "lattice_constants_A": {"r²SCAN+rVV10": [5.116, 4.989, 5.431], "r²SCAN": [5.134, 4.999, 5.452], "PBEsol": [5.102, 4.977, 5.43]}, "no_value": {"LDA": "Its stress-free polar phase wasn't found, so the film has no plane."}, "what_explains_them_in_r²SCAN+rVV10": {"angles_deg": [97.1, 89.9, 90.0], "volume_per_cation_site_A3": 34.39, "density_g_per_cm3": 5.747, "by_element": {"Ca": {"coordination": 5.9, "bond_A": 2.251, "bader_charge_e": 1.56, "mean_born_charge_e": 2.51, "shift_against_O_pm_per_MV_per_cm": 0.5}, "Zr": {"coordination": 6.4, "bond_A": 2.114, "bader_charge_e": 2.67, "mean_born_charge_e": 5.25, "shift_against_O_pm_per_MV_per_cm": 0.46}, "O": {"coordination": 3.3, "bond_A": 2.122, "bader_charge_e": -1.34, "mean_born_charge_e": -2.62}}, "mean_stress_in_the_plane_GPa": -9.1, "vacancies'_and_guest_anions'_sites": [{"what": "anion vacancy", "bonded_sites": ["Ca", "Zr", "Zr"], "nearest_dopant_A": 2.0, "nearest_vacancy_A": 6.0}, {"what": "anion vacancy", "bonded_sites": ["Ca", "Zr", "Zr"], "nearest_dopant_A": 2.0, "nearest_vacancy_A": 6.0}], "effective_polar_frequency_per_cm": 351, "ions'_part_of_the_permittivity_33": {"linear": 11.8, "between fields of ±1 MV/cm": 11.8}}}}, "changes": {"from": "ZrO2 with Ca on 6.25% of the cation sites and compensating vacancies on 3.12% of the O sites, as a (001) film at 0% biaxial strain", "the tetragonal phase's static permittivity normal to the film, with its fourfold axis along the film's normal": {"r²SCAN+rVV10": -7.0, "methods_agree_on_the_sign": "yes", "note": "In at least one method the other case's tetragonal cell is far from its pure phase."}, "the monoclinic phase's static permittivity normal to the film, with its long axis (when stress-free) along the film's normal and its twofold axis in the film's plane": {"r²SCAN+rVV10": 0.1, "r²SCAN": -0.3, "PBEsol": -0.1, "methods_agree_on_the_sign": "too close to tell"}}, "r²SCAN+rVV10_structure_of_the_tetragonal_phase": {"cell_A": [[10.232, 0.0, 0.0], [0.0, 9.978, 0.0], [-0.043, 0.026, 10.397]], "fractional_positions": {"Ca": "0.9992 0.9920 0.9931; 0.2463 0.4982 0.2470", "Zr": "0.0034 0.0011 0.4942; 0.9840 0.2536 0.2584; 0.9951 0.2466 0.7436; 0.9918 0.4897 0.0123; 0.9999 0.5038 0.5011; 0.0031 0.7526 0.2486; 0.9900 0.7626 0.7410; 0.2592 0.9921 0.2627; 0.2532 0.0033 0.7463; 0.2597 0.2703 0.9862; 0.2501 0.2579 0.4960; 0.2624 0.4951 0.7390; 0.2584 0.7553 0.0116; 0.2518 0.7438 0.5031; 0.5039 0.9974 0.9962; 0.5021 0.9989 0.5002; 0.4881 0.2524 0.2457; 0.5047 0.2458 0.7522; 0.5043 0.5057 0.0025; 0.4980 0.5032 0.4955; 0.5035 0.7515 0.2468; 0.4990 0.7524 0.7532; 0.7529 0.9992 0.2518; 0.7519 0.0035 0.7461; 0.7522 0.2416 0.9978; 0.7460 0.2542 0.4991; 0.7447 0.5025 0.2518; 0.7508 0.4957 0.7507; 0.7606 0.7510 0.9993; 0.7478 0.7459 0.5019", "O": "0.1116 0.1167 0.3321; 0.1280 0.1306 0.5959; 0.1312 0.1374 0.8582; 0.1077 0.3246 0.1176; 0.1157 0.3684 0.3951; 0.1233 0.3775 0.6437; 0.1436 0.4270 0.8915; 0.1261 0.6238 0.0934; 0.1122 0.6309 0.3750; 0.1306 0.6308 0.6318; 0.1299 0.8822 0.1476; 0.1403 0.8792 0.4009; 0.1149 0.8905 0.6452; 0.1250 0.8249 0.8820; 0.3370 0.1427 0.1479; 0.3643 0.1166 0.4016; 0.3788 0.1264 0.6488; 0.3785 0.1285 0.8983; 0.3755 0.3829 0.0974; 0.3818 0.3675 0.3647; 0.3715 0.3786 0.6072; 0.3855 0.3752 0.8525; 0.3913 0.6364 0.1335; 0.3731 0.6269 0.3969; 0.3845 0.6267 0.6409; 0.3576 0.6245 0.8881; 0.3749 0.8891 0.1114; 0.3893 0.8726 0.3604; 0.3680 0.8787 0.6080; 0.3764 0.8805 0.8578; 0.6143 0.1329 0.0998; 0.6143 0.1269 0.3491; 0.6285 0.1254 0.6023; 0.6218 0.1168 0.8519; 0.6103 0.3849 0.1533; 0.6301 0.3817 0.3991; 0.6237 0.3742 0.6498; 0.6334 0.3730 0.8997; 0.6391 0.6266 0.1025; 0.6198 0.6288 0.3546; 0.6299 0.6221 0.6039; 0.6222 0.6202 0.8515; 0.6210 0.8824 0.1483; 0.6386 0.8822 0.4004; 0.6187 0.8763 0.6490; 0.6222 0.8674 0.9009; 0.8750 0.1243 0.1436; 0.8662 0.1287 0.3954; 0.8817 0.1190 0.6393; 0.8659 0.1315 0.8799; 0.8578 0.3748 0.1120; 0.8736 0.3828 0.3615; 0.8721 0.3712 0.6085; 0.8875 0.3787 0.8589; 0.8865 0.6157 0.1522; 0.8666 0.6267 0.3979; 0.8774 0.6201 0.6462; 0.8941 0.6292 0.8969; 0.8673 0.8649 0.1147; 0.8895 0.8822 0.3542; 0.8731 0.8727 0.6021; 0.8647 0.8739 0.8501"}}, "notes_on_the_results": {"doubts": ["In r²SCAN+rVV10 the monoclinic cell lies 30% of the way from the pure phase to the tetragonal phase, so its permittivity can be far from an undistorted one's."]}, "run_times": ["one phase's search with PET-MAD, and its r²SCAN+rVV10 relaxations in our DFT code, 3 runs (94 atoms): 1,178 to 1,418 s each on 4 vCPUs (AMD EPYC).", "one phase's search with PET-MAD, and its r²SCAN+rVV10 relaxations in our DFT code, 3 runs (94 atoms): 2,084 to 2,587 s each on 8 vCPUs (AMD EPYC).", "one phase's r²SCAN+rVV10 relaxations in our DFT code as a clamped film, with starts and steps from PET-MAD, 3 runs (94 atoms): 264 to 570 s each on 8 vCPUs (AMD EPYC, Intel Xeon).", "r²SCAN+rVV10 relaxations and responses to fields and strains, for 2 phases, in our DFT code (94 atoms): 2,297 s on 16 vCPUs (AMD EPYC 9755).", "the phases relaxed again in r²SCAN, in our DFT code, with steps from PET-MAD (94 atoms): 203 s on 8 vCPUs (Intel Xeon).", "r²SCAN relaxations and responses to fields and strains, for 2 phases, in our DFT code (94 atoms): 1,211 s on 16 vCPUs (AMD EPYC).", "the phases relaxed again in PBEsol, in our DFT code, with steps from PET-MAD (94 atoms): 242 s on 8 vCPUs (Intel Xeon).", "PBEsol relaxations and responses to fields and strains, for 2 phases, in our DFT code (94 atoms): 337 s on 16 vCPUs (AMD EPYC).", "the phases relaxed again in LDA, in our DFT code, with steps from PET-MAD (94 atoms): 115 s on 8 vCPUs (AMD EPYC).", "HSE06 single points in our DFT code, with a search for lower electronic states (94 atoms): 18 s on one H100."]}